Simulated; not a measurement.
{"formula": "Ba2CaBiO6", "space_group": "R-3", "property": "plasma frequency and Fermi velocity", "method": {"name": "r²SCAN", "program": "The DFT code and BoltzTraP2 26.3.1", "known_error": "In our tests on 28 metals, its plasma frequencies missed the measured ones by 13% in the median and were mostly too high, most of all in the magnets Fe and FeSn, at 1.7 and 2.6 times the measured."}, "notes": ["BoltzTraP2 interpolated the bands from 5474 irreducible k-points. The sums over the Fermi surface are at 300 K, without spin–orbit coupling. The plasma frequency is Drude's, unscreened. All electrons are taken to have one mean free path λ, which isn't calculated. Correlations that make electrons heavier are left out.", "These are the figures of the magnetic order that is given, and can change much with that order.", "The remaining notes are on the crystal's structure and ground state.", "r²SCAN can give a metal moments that are too large, or that the real one lacks, and can choose the wrong order."], "caution": "The crystal's structure or ground state is in some doubt; see the notes after the results.", "structure": {"cell": {"a": 6.154, "c": 14.79}, "sites": [["Ba", "6c", 0, 0, 0.2508], ["Ca", "3a", 0, 0, 0], ["Bi", "3b", 0, 0, 0.5], ["O", "18f", 0.017, 0.4559, 0.2472]], "relaxed_in": "r²SCAN", "starting_structure": "a calculated one from the Open Quantum Materials Database"}, "values": {"plasma_frequency_eV": 1.24, "rms_fermi_velocity_1e5_m_per_s": 1.25, "resistivity_times_mean_free_path_1e-16_ohm_m2": 43.3, "lowest_plasma_frequency_eV": 1.11, "highest_plasma_frequency_eV": 1.47, "resistivity_times_mean_free_path_along_best_axis_1e-16_ohm_m2": 31.1, "resistivity_times_mean_free_path_along_worst_axis_1e-16_ohm_m2": 54.0, "spin_polarisation_of_current_percent": -100}, "ground_state": {"method": "r²SCAN", "program": "dft", "energy_above_hull_meV_per_atom": 69, "magnetic_order": "ferromagnetic", "kind_of_order_is_decided_in_this_method": false}, "notes_on_the_results": {"notes": ["The plasma frequency is 1.11 eV in the ab plane and 1.47 along c, with a root mean square of 1.24.", "The resistivity times λ is 54.0 × 10⁻¹⁶ Ω m² in the ab plane and 31.1 along c, with a harmonic mean of 43.3.", "The mean plasma frequency is 0.01 eV for the majority spin and 1.24 eV for the minority spin, which add in squares. In these sums the two spins have 0.00 and 0.61 states per eV and atom. With one relaxation time, the current's spin polarisation is 100%, in favour of the minority spin.", "The remaining notes are on the crystal's structure and ground state.", "The magnetic order is undecided, since the lowest states are too close to rank with confidence.", "The crystal's carriers and moments are those of holes in its anions' p bands. A functional without exact exchange spreads such holes too far, and so can a hybrid on the same symmetric structure. A real crystal would probably trap them, on single anions or in bonds between two, and not be a magnetic metal."]}, "run_times": {"this_property": ["r²SCAN single point with band energies, 15 runs (10 atoms, 8×8×8 k-mesh, spin-polarised): from 10 s (bands at 90 k-points) to 32 s (bands at 892 k-points) on 16 vCPUs (AMD EPYC), summing to 5.1 min.", "BoltzTraP2, band interpolation and Boltzmann transport, 4 runs (10 atoms, 9 bands): from 4 s (226 irreducible k-points) to 19 s (1,784 irreducible k-points) on 4 vCPUs (AMD EPYC), summing to 34 s.", "BoltzTraP2, band interpolation and Boltzmann transport (10 atoms, 9 bands, 5,474 irreducible k-points): 89 s on 32 vCPUs (Intel Xeon).", "Together these used 2.2 vCPU-hours."]}}